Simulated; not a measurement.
{"formula": "CaZn3Sn4O12", "space_group": "Im-3", "property": "spin–orbit splittings at the band edges", "method": {"name": "r²SCAN with spin–orbit coupling", "program": "dft", "known_error": "In our tests on 11 semiconductors with no atom heavier than tellurium, r²SCAN's split-off energies were typically 5% under the measured ones (in Carrier and Wei, arXiv:cond-mat/0403409), while its gaps are usually too narrow, and its spin splittings have had only one test against measurement (Sakano et al., arXiv:1205.3005)."}, "notes": ["The bands, and so the gap, were made self-consistent with spin–orbit coupling, with no atom moved.", "The crystal has an inversion, which with time reversal keeps every level twofold, so no band's spins are split.", "The remaining notes are on the crystal's structure and ground state.", "The gap of an oxide of Zn, Cd, In or tetravalent Sn in r²SCAN is often half the real one."], "structure": {"cell": {"a": 7.718}, "sites": [["Ca", "2a", 0, 0, 0], ["Zn", "6b", 0, 0.5, 0.5], ["Sn", "8c", 0.25, 0.25, 0.25], ["O", "24g", 0, 0.1765, 0.3051]], "relaxed_in": "r²SCAN", "starting_structure": "a calculated one from the Open Quantum Materials Database"}, "values": {"r²SCAN_gap_without_the_coupling_eV": 2.02, "r²SCAN_gap_with_the_coupling_eV": 2.02, "valence_top_at": "Γ", "conduction_bottom_at": "Γ", "valence_split_off_energy_eV": 0.002, "valence_spin_splitting_meV": 0, "valence_spin_splitting_coefficient_α_eV_Å": 0, "conduction_spin_splitting_meV": 0, "conduction_spin_splitting_coefficient_α_eV_Å": 0}, "ground_state": {"method": "r²SCAN", "program": "dft", "energy_above_hull_meV_per_atom": 73, "magnetic_order": "none"}, "notes_on_the_results": {"notes": ["Without the coupling, the valence edge at Γ is a threefold level. The coupling splits it by under 3.0 meV.", "Without the coupling, the conduction edge isn't a threefold level that lies clear of the other bands, so it gets no split-off energy."]}, "run_times": {"this_property": ["r²SCAN+SOC single point with band energies (20 atoms, 4×4×4 k-mesh, with a search for the band edges over many further k-points): 12 s on 16 vCPUs (AMD EPYC)."]}}